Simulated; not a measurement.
{"material": "amorphous Lu₀.₇Hf₀.₃O₁.₆₅ on GaN", "family": "amorphous insulators on GaN and silicon carbide", "design": {"channel": "GaN", "host": "Lu", "guest": "Hf", "share": 0.3, "nitrogen": 0}, "what": "one cell of amorphous Lu₀.₇Hf₀.₃O₁.₆₅", "formula": "Hf11Lu26O61", "method": "Quenched from the melt with the learned potential PET-MAD, which also gave the vibrations, and relaxed with its cell in r²SCAN (our DFT code). The gap with vibrations is from one snapshot, so its difference from the gap at rest is noisy. A gap is at Γ. It passes over one filled level for every 20 anions, and up to as many empty ones that are spread over fewer than ten atoms. The optical permittivity is from r²SCAN in VASP.", "check_against_measurements": {"summary": "Barriers for holes were compared with 18 photoemission values from three groups, mostly of simple oxides on GaN. A change of insulator within one group's values was 0.63 eV off, against 1.03 eV for predicting no change, but among the metal oxides alone it was hardly better than predicting no change. Barriers for electrons failed the same check (1.6 eV off, no better than no change), and oxynitrides, the interface's own dipole and the other properties are unchecked.", "properties": {"barrier for holes": {"bar": "missed, with an error in a change of 0.63 eV, where 0.5 was allowed and predicting no change gives 1.03", "least_change_taken_as_resolved": "0.65 eV"}}, "failed": {"barrier for electrons": "an error in a change of 1.63 eV, against a bar of 0.50 and 1.60 for predicting no change"}}, "known_limit": "Against 12 measured cases on GaN and SiC, ten of this method's conduction edges were within about 0.8 eV, as often high as low. MgO's was about 3 eV too low, and that of an oxide of Al and Ti 1.5 eV too high. So a change in the barrier for electrons between insulators was no better than predicting none.", "caveats": ["By our own rule, a cell is partly crystallised if its cations' strongest Bragg peak is over half a perfect crystal's. Glassy ones have 0.15 to 0.4 of it, and some lie between.", "The hybrid's gaps of these glasses can miss those of real films by about 2 eV either way. Silica's is 9.9 eV against a measured 8.9 (Afanas'ev and Stesmans, 2000), and MgO's barriers on GaN are 2.3 eV for holes and 0.1 for electrons, against a measured 1.2 and 2.8 (Supardan and colleagues, 2019)."], "quench_ps": 14.1, "partly_crystallised": true, "density_g_cm3": 9.252, "optical_permittivity_zz": 3.851, "gap_ev": {"r2scan": 3.912, "hse06": 5.014, "dielectric_dependent_pbe0": 5.845, "dielectric_dependent_pbe0_with_vibrations": 5.736}, "cations": {"Hf": {"anions_around": 6.091, "median_bond_angstrom": 2.082}, "Lu": {"anions_around": 6.462, "median_bond_angstrom": 2.245}}, "largest_force_left_ev_angstrom": 0.041, "structure_from_learned_potential": {"lattice_angstrom": [[11.021, 0.0, 0.0], [0.0, 11.021, 0.0], [0.0, 0.0, 11.021]], "sites_fractional": [["Hf", 0.8021, 0.2974, 0.2704], ["Hf", 0.6491, 0.916, 0.5448], ["Hf", 0.5919, 0.1053, 0.7663], ["Lu", 0.219, 0.0346, 0.5513], ["Lu", 0.5365, 0.2641, 0.0172], ["O", 0.6914, 0.5429, 0.6617], ["O", 0.7137, 0.2816, 0.4316], ["Lu", 0.6832, 0.7183, 0.7637], ["O", 0.3999, 0.505, 0.1948], ["O", 0.9735, 0.0518, 0.1229], ["O", 0.8895, 0.6428, 0.0944], ["O", 0.1516, 0.3327, 0.0337], ["O", 0.01, 0.9445, 0.6921], ["Hf", 0.0986, 0.3029, 0.4065], ["O", 0.3333, 0.1682, 0.4581], ["O", 0.5308, 0.1154, 0.3318], ["O", 0.8488, 0.4889, 0.8882], ["O", 0.0146, 0.1417, 0.9076], ["Lu", 0.9067, 0.8454, 0.0525], ["O", 0.4946, 0.0959, 0.9189], ["Lu", 0.0216, 0.7873, 0.5655], ["O", 0.5264, 0.0418, 0.5997], ["Hf", 0.48, 0.5791, 0.0141], ["O", 0.4433, 0.6356, 0.3956], ["Lu", 0.0089, 0.4762, 0.1301], ["O", 0.7541, 0.0851, 0.667], ["Lu", 0.9264, 0.9952, 0.3044], ["Lu", 0.5024, 0.8986, 0.9664], ["O", 0.7639, 0.0178, 0.4266], ["O", 0.8903, 0.3208, 0.0928], ["O", 0.1896, 0.2013, 0.2626], ["O", 0.6042, 0.4547, 0.9403], ["O", 0.6214, 0.9196, 0.7958], ["O", 0.8814, 0.308, 0.6913], ["O", 0.0715, 0.1863, 0.5487], ["Lu", 0.2885, 0.3541, 0.1686], ["Lu", 0.2564, 0.5719, 0.3723], ["O", 0.3262, 0.8662, 0.8933], ["O", 0.6411, 0.3497, 0.1717], ["O", 0.7077, 0.2198, 0.9003], ["Lu", 0.754, 0.4902, 0.0594], ["O", 0.3974, 0.5544, 0.6578], ["O", 0.8312, 0.7674, 0.8741], ["O", 0.4275, 0.7442, 0.0803], ["Lu", 0.2318, 0.7487, 0.0293], ["Lu", 0.5627, 0.4812, 0.2938], ["Lu", 0.8596, 0.1948, 0.5338], ["Lu", 0.7974, 0.6816, 0.278], ["O", 0.1372, 0.4466, 0.2675], ["O", 0.3842, 0.3985, 0.9868], ["Hf", 0.6519, 0.9968, 0.2613], ["O", 0.5417, 0.7563, 0.6177], ["O", 0.5356, 0.7024, 0.8811], ["O", 0.7829, 0.8724, 0.21], ["O", 0.2221, 0.4115, 0.4868], ["O", 0.2186, 0.1114, 0.7293], ["Lu", 0.1631, 0.9451, 0.8104], ["Lu", 0.7262, 0.3841, 0.7817], ["Lu", 0.8399, 0.9445, 0.7736], ["O", 0.3298, 0.9233, 0.3745], ["O", 0.2354, 0.8507, 0.6588], ["O", 0.8379, 0.4788, 0.2504], ["O", 0.071, 0.8189, 0.9377], ["O", 0.0705, 0.9525, 0.4344], ["Hf", 0.2286, 0.4521, 0.9119], ["Lu", 0.8603, 0.5408, 0.5339], ["Lu", 0.5375, 0.2133, 0.4937], ["Lu", 0.9674, 0.6368, 0.8621], ["O", 0.9401, 0.1907, 0.3384], ["O", 0.9756, 0.6287, 0.6715], ["O", 0.0168, 0.8334, 0.2179], ["O", 0.6841, 0.5788, 0.4182], ["O", 0.1965, 0.3797, 0.7541], ["O", 0.9064, 0.6958, 0.4315], ["O", 0.6232, 0.6099, 0.1508], ["O", 0.9481, 0.3878, 0.4557], ["O", 0.5366, 0.2725, 0.6947], ["Lu", 0.4456, 0.7867, 0.2687], ["Hf", 0.5438, 0.5846, 0.5434], ["Hf", 0.1665, 0.8448, 0.3125], ["Lu", 0.3766, 0.7365, 0.7416], ["O", 0.1095, 0.5695, 0.9889], ["O", 0.252, 0.7097, 0.2242], ["O", 0.7844, 0.8258, 0.6253], ["O", 0.8031, 0.9878, 0.96], ["O", 0.51, 0.9497, 0.1608], ["O", 0.3189, 0.6137, 0.903], ["Lu", 0.1383, 0.1255, 0.0813], ["Hf", 0.3536, 0.0862, 0.2825], ["O", 0.4883, 0.4075, 0.4752], ["Hf", 0.8535, 0.1506, 0.0096], ["O", 0.7512, 0.1327, 0.1769], ["Lu", 0.3491, 0.3735, 0.6228], ["Lu", 0.0653, 0.2353, 0.7411], ["O", 0.235, 0.9766, 0.1635], ["O", 0.1611, 0.7164, 0.4454], ["O", 0.5994, 0.8533, 0.3793], ["O", 0.3965, 0.2007, 0.142]]}, "structure_after_r2scan": {"lattice_angstrom": [[11.144, -0.012, 0.081], [-0.012, 10.832, 0.073], [0.081, 0.073, 11.136]], "sites_fractional": [["Hf", 0.8042, 0.3007, 0.2697], ["Hf", 0.6514, 0.9004, 0.5301], ["Hf", 0.6005, 0.1067, 0.7674], ["Lu", 0.2056, 0.0357, 0.5532], ["Lu", 0.539, 0.2675, 0.0198], ["O", 0.6845, 0.5425, 0.6651], ["O", 0.7079, 0.279, 0.4256], ["Lu", 0.6817, 0.7201, 0.7664], ["O", 0.4031, 0.5035, 0.1971], ["O", 0.9742, 0.0559, 0.121], ["O", 0.8867, 0.6479, 0.0933], ["O", 0.1536, 0.3313, 0.0408], ["O", 0.0157, 0.942, 0.6862], ["Hf", 0.0928, 0.3017, 0.401], ["O", 0.3352, 0.1563, 0.4613], ["O", 0.5316, 0.0937, 0.3396], ["O", 0.8457, 0.4923, 0.8885], ["O", 0.0109, 0.1516, 0.9013], ["Lu", 0.9114, 0.8462, 0.052], ["O", 0.4975, 0.1024, 0.9188], ["Lu", 0.0098, 0.784, 0.5582], ["O", 0.5527, 0.036, 0.5988], ["Hf", 0.4741, 0.5793, 0.0136], ["O", 0.4425, 0.6322, 0.401], ["Lu", 0.0075, 0.4861, 0.1393], ["O", 0.7712, 0.111, 0.6894], ["Lu", 0.9323, 0.9915, 0.3029], ["Lu", 0.499, 0.9019, 0.9634], ["O", 0.7685, 0.0131, 0.4272], ["O", 0.8941, 0.3288, 0.0951], ["O", 0.1915, 0.1973, 0.2671], ["O", 0.6029, 0.4611, 0.9431], ["O", 0.6268, 0.922, 0.8051], ["O", 0.8787, 0.3405, 0.6698], ["O", 0.0583, 0.1866, 0.5474], ["Lu", 0.2906, 0.3536, 0.171], ["Lu", 0.2581, 0.5664, 0.3816], ["O", 0.3223, 0.8715, 0.8929], ["O", 0.6449, 0.3514, 0.1709], ["O", 0.7092, 0.2266, 0.9067], ["Lu", 0.7517, 0.499, 0.0611], ["O", 0.3913, 0.5486, 0.661], ["O", 0.8319, 0.7679, 0.8708], ["O", 0.4194, 0.7459, 0.0756], ["Lu", 0.2262, 0.7545, 0.0334], ["Lu", 0.5612, 0.4733, 0.2979], ["Lu", 0.8548, 0.1987, 0.5302], ["Lu", 0.7801, 0.6849, 0.2856], ["O", 0.1392, 0.4467, 0.2709], ["O", 0.3819, 0.3982, 0.9886], ["Hf", 0.659, 0.9945, 0.255], ["O", 0.5414, 0.7539, 0.6179], ["O", 0.5301, 0.7046, 0.879], ["O", 0.7973, 0.8753, 0.2118], ["O", 0.2145, 0.4011, 0.4926], ["O", 0.2114, 0.1258, 0.7232], ["Lu", 0.1655, 0.9501, 0.8074], ["Lu", 0.7294, 0.3879, 0.7851], ["Lu", 0.8465, 0.9497, 0.7739], ["O", 0.3401, 0.9083, 0.3618], ["O", 0.2476, 0.8613, 0.6586], ["O", 0.8303, 0.4863, 0.2491], ["O", 0.071, 0.8229, 0.9323], ["O", 0.0741, 0.9486, 0.429], ["Hf", 0.2253, 0.4515, 0.9168], ["Lu", 0.8535, 0.5297, 0.539], ["Lu", 0.5352, 0.2057, 0.4937], ["Lu", 0.9677, 0.6379, 0.8579], ["O", 0.9404, 0.188, 0.3342], ["O", 0.9698, 0.6264, 0.6691], ["O", 0.0359, 0.8355, 0.205], ["O", 0.6785, 0.5679, 0.4246], ["O", 0.1885, 0.3867, 0.7602], ["O", 0.8934, 0.6968, 0.4336], ["O", 0.6156, 0.6173, 0.158], ["O", 0.9394, 0.3875, 0.437], ["O", 0.5256, 0.2652, 0.6909], ["Lu", 0.4553, 0.7729, 0.2602], ["Hf", 0.5384, 0.5768, 0.5477], ["Hf", 0.1738, 0.8386, 0.3118], ["Lu", 0.3761, 0.7355, 0.7433], ["O", 0.105, 0.5705, 0.9894], ["O", 0.2536, 0.6993, 0.2267], ["O", 0.7831, 0.832, 0.6272], ["O", 0.8104, 0.9911, 0.9596], ["O", 0.5298, 0.9399, 0.1516], ["O", 0.3148, 0.6153, 0.9067], ["Lu", 0.1385, 0.1263, 0.086], ["Hf", 0.3557, 0.0819, 0.287], ["O", 0.4785, 0.401, 0.4769], ["Hf", 0.8558, 0.1566, 0.0092], ["O", 0.7537, 0.1352, 0.1755], ["Lu", 0.3411, 0.3617, 0.6285], ["Lu", 0.056, 0.2466, 0.7352], ["O", 0.2427, 0.9786, 0.1601], ["O", 0.1551, 0.7101, 0.4478], ["O", 0.6168, 0.8312, 0.3654], ["O", 0.4091, 0.2043, 0.156]]}, "run_times": ["r²SCAN and HSE06 on the channel's crystal in our DFT code (4 atoms): 11 s on 16 vCPUs (Intel Xeon).", "melt, quench and vibrations of the glass with PET-MAD, 6 runs (98 atoms): 1,496 to 2,487 s each on 4 vCPUs (AMD EPYC, Intel Xeon).", "r²SCAN relaxation of the glass in our DFT code, 6 runs (98 atoms): 164 to 827 s each on 16 vCPUs (AMD EPYC, Intel Xeon).", "levels of the glass in our DFT code, once with HSE06 and twice with dielectric-dependent PBE0, 6 runs (98 atoms): 479 to 1,295 s each on 16 vCPUs (AMD EPYC, Intel Xeon).", "melt and quench of the insulator on the channel with PET-MAD, 10 runs (283 atoms): 950 to 2,119 s each on 16 vCPUs (AMD EPYC, Intel Xeon).", "r²SCAN relaxation of the stack in our DFT code, 10 runs (373 atoms): 383 to 967 s each on 16 vCPUs (AMD EPYC, Intel Xeon)."]}